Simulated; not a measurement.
{"series": "Capture at the levels of C_i in germanium", "what_changes": "the charge", "about": "These values are gathered from the members' own records, and the series may have further members that aren't given here. A pair of members is compared in the methods that have both. The methods disagree on it if two put it in opposite orders, each by more than any stated margin, and it's otherwise too close to tell if one is within that margin. Signs are counted likewise. A percentage is null where the mean size is within the margin. Agreement between methods doesn't show that they're right.", "quantities": [{"quantity": "the level above the valence band, in eV", "methods_and_checks": ["DFT, in supercells of 120 to 224 sites, with the screened hybrid HSE06, r²SCAN with 1/ε∞ of exact exchange (DD-r²SCAN), the middle-range hybrid HISS and plain r²SCAN. Each has its own band edges and its own curves, along the line between the two charges' minima. A small v is a vacancy. HSE06's levels passed their lab check, missing 55 measured ones, mostly in Si, Ge and GaN, by 0.13 eV on average (10% of the gap), while HISS's and r²SCAN's failed it. HSE06's differences within a host missed by 0.14 eV, nearly their own mean size, its only three in oxides were about 0.4 eV too shallow, and no gate oxide or silicon nitride was checked."], "members": [{"member": "(+1/0)", "note": "Its own record has further notes.", "HSE06": 0.3, "DD-r²SCAN": 0.3}, {"member": "(0/-1)", "note": "Its own record has further notes.", "HSE06": 0.56, "r²SCAN": 0.34}]}, {"quantity": "the mean of the two charges' relaxation energies, in eV", "methods_and_checks": ["DFT, in supercells of 120 to 224 sites, with the screened hybrid HSE06, r²SCAN with 1/ε∞ of exact exchange (DD-r²SCAN), the middle-range hybrid HISS and plain r²SCAN. Each has its own band edges and its own curves, along the line between the two charges' minima. A small v is a vacancy. These missed their lab check: 20 in HSE06, mostly in GaN, were too large by 0.17 eV on average (53% of their mean), as an offset and not a factor, though changes within a host were good to 28%."], "members": [{"member": "(+1/0)", "note": "Its own record has further notes."}, {"member": "(0/-1)", "note": "Its own record has further notes."}]}, {"quantity": "the classical barrier to capturing a hole, in eV, where the level is in the gap and the curves give one under 2.5", "methods_and_checks": ["DFT, in supercells of 120 to 224 sites, with the screened hybrid HSE06, r²SCAN with 1/ε∞ of exact exchange (DD-r²SCAN), the middle-range hybrid HISS and plain r²SCAN. Each has its own band edges and its own curves, along the line between the two charges' minima. A small v is a vacancy. These missed their lab check: half of 16 in HSE06 were 0.12 to 2.3 eV where the measured activation energy is under 0.09, so a high one doesn't show that the real capture is slow."], "members": [{"member": "(+1/0)", "note": "Its own record has further notes. HSE06's and DD-r²SCAN's rest on an extended curve.", "HSE06": 0.0, "DD-r²SCAN": 0.0, "r²SCAN": 0.0}, {"member": "(0/-1)", "note": "Its own record has further notes."}]}]}